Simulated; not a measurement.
{"formula": "TlLaS2", "space_group": "R-3m", "property": "spin–orbit splittings at the band edges", "method": {"name": "r²SCAN with spin–orbit coupling", "program": "dft", "known_error": "In our tests on 11 semiconductors with no atom heavier than tellurium, r²SCAN's split-off energies were typically 5% under the measured ones (in Carrier and Wei, arXiv:cond-mat/0403409), while its gaps are usually too narrow, and its spin splittings have had only one test against measurement (Sakano et al., arXiv:1205.3005)."}, "notes": ["The bands, and so the gap, were made self-consistent with spin–orbit coupling, with no atom moved.", "The crystal has an inversion, which with time reversal keeps every level twofold, so no band's spins are split.", "Coordinates of k are in the reciprocal axes of the conventional cell.", "The remaining notes are on the crystal's structure and ground state.", "The gap in r²SCAN+rVV10 is typically 20 to 30% too narrow, by our tests."], "values": {"r²SCAN_gap_without_the_coupling_eV": 2.28, "r²SCAN_gap_with_the_coupling_eV": 2.23, "valence_top_at": "zone-boundary point k = (0, 0, 1.5)", "conduction_bottom_at": "near k = (0.01, 0.38, 0.89)", "valence_spin_splitting_meV": 0, "valence_spin_splitting_coefficient_α_eV_Å": 0, "conduction_spin_splitting_meV": 0, "conduction_spin_splitting_coefficient_α_eV_Å": 0}, "structure": {"cell": {"a": 4.255, "c": 22.075}, "sites": [["Tl", "3a", 0, 0, 0], ["La", "3b", 0, 0, 0.5], ["S", "6c", 0, 0, 0.2361]], "relaxed_in": "r²SCAN+rVV10", "starting_structure": "a calculated one, made by putting other elements into a structure from the Materials Project or the Crystallography Open Database and relaxing it with the learned potential PET-OMat"}, "ground_state": {"method": "r²SCAN+rVV10", "program": "dft", "energy_above_hull_meV_per_atom": 8, "magnetic_order": "none"}, "notes_on_the_results": {"notes": ["Without the coupling, neither edge is a threefold level that lies clear of the other bands, so no split-off energy is given."]}, "run_times": {"this_property": ["r²SCAN single point, 2 runs (4 atoms): 4 s (81 k-points) and 5 s (392 k-points) on 4 vCPUs.", "r²SCAN single point with band energies, 2 runs (4 atoms, 81 k-points): 4 s (bands at 68 k-points) and 4 s (bands at 38 k-points) on 4 vCPUs.", "r²SCAN+SOC single point with band energies (4 atoms, 81 k-points, with a search for the band edges over many further k-points): 16 s on 16 vCPUs (Intel Xeon).", "Together these used 5.4 vCPU-minutes."]}}